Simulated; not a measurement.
{"formula": "Rb2U2TiS6", "space_group": "C2/m", "property": "magnetic ground state among collinear orders", "method": {"name": "r²SCAN+rVV10", "program": "dft", "known_error": "On compounds of Ce, Yb and the actinides in our tests, it told rightly whether a magnet has a net moment or is an antiferromagnet in 29 of 41, and gave moments to 30 of 43 that have no magnetic order. Its competing phases and elements may have used any of our builds. Put on one zero, their energies agreed within 0.13 meV per atom in nine of ten, but about one magnetic run in fifty ended in another state."}, "notes": ["The moments are spins alone, and a site's is that within a sphere whose radius is about 0.4 of its atom's shortest bond.", "A label such as S1 counts that element's sites, in the structure's order.", "The values with spin–orbit coupling rest on a further run, with no atom moved and the spins started along c. All the others leave it out. A small change in an actinide's spin doesn't show that the coupling matters little.", "The polarisation is averaged over about 0.1 eV.", "A partly filled 5f shell has several states in r²SCAN, and a calculation can end in one that is up to 0.1 eV per atom above the lowest, with another gap and another ranking of the magnetic orders.", "The moments on uranium are the spins alone, without the orbital moment, which opposes the spin and is usually as large or larger. The real moments on uranium, and their order, may be quite different, or they may vanish.", "Without a U, r²SCAN+rVV10 can turn an insulating sulfide or selenide with moments into a metal, as r²SCAN did GaV₄S₈ in our tests, though most such metals had no gap in HSE06 either.", "r²SCAN+rVV10 can give a metal moments that are too large, or that the real one lacks, and can choose the wrong order."], "caution": "Some of these results are doubtful; see the notes after them.", "structure": {"cell": {"a": 6.812, "b": 11.554, "c": 8.101, "beta": 106.31}, "sites": [["Rb", "4g", 0, 0.1688, 0], ["U", "4h", 0, 0.332, 0.5], ["Ti", "2c", 0, 0, 0.5], ["S", "4i", 0.2487, 0, 0.3172], ["S", "8j", 0.2234, 0.157, 0.6887]], "relaxed_in": "r²SCAN+rVV10", "starting_structure": "a calculated one from the Alexandria database"}, "values": {"magnetic_order": "ferromagnetic", "kind_of_order_is_decided_in_this_method": false, "net_moment_μB_per_formula_unit": 6.0, "magnetisation_T": 0.23, "site_moments_μB": {"U": 2.16, "Ti": 0.94, "S1": -0.06, "S2": -0.05}, "spin_polarisation_at_fermi_level_percent": 100, "whole_band_gap_of_the_insulating_spin_eV": 2.96, "with_spin_orbit": {"sizes_of_spin_moments_μB": {"U": 2.01, "Ti": 0.96}, "net_spin_moment_μB_per_formula_unit": 5.77}, "without_it_on_the_same_k_points": {"sizes_of_spin_moments_μB": {"U": 2.17, "Ti": 0.93}, "net_spin_moment_μB_per_formula_unit": 6.0}, "list_of_orders": [{"order": "parallel spins", "energy_meV_per_magnetic_atom": 0}, {"order": "spins opposed in none of the Ti–U pairs at 3.84 Å, none of the U–U pairs at 3.89 Å and all at 8.08 Å", "energy_meV_per_magnetic_atom": 0.1}, {"order": "spins opposed in none of the Ti–U pairs at 3.84 Å, 1/3 of the U–U pairs at 3.89 Å and none at 8.08 Å", "energy_meV_per_magnetic_atom": 29}, {"order": "spins opposed in all of the Ti–U pairs at 3.84 Å, 2/3 of the U–U pairs at 3.89 Å and none at 8.08 Å", "energy_meV_per_magnetic_atom": 75}, {"order": "Ti opposed to U (spins opposed in all of the Ti–U pairs at 3.84 Å, none of the U–U pairs at 3.89 Å and none at 8.08 Å) (0.6 μB on Ti)", "energy_meV_per_magnetic_atom": 75}]}, "ground_state": {"method": "r²SCAN+rVV10", "program": "dft", "energy_above_hull_meV_per_atom": 38}, "notes_on_the_results": {"notes": ["By their coarse meshes of k-points, the list's energies can be several meV off.", "The magnetic order is undecided, since the lowest states are too close to rank with confidence. One of them has opposed spins and no net moment, and the values are for another.", "This is the lowest state found from 13 collinear starts. The list's distances and energies, per U or Ti atom, are from rougher runs with fewer k-points, on the structure relaxed from parallel spins. With the full k-points, and relaxed only where that promised a gain, the best other state lies within 0.1 meV per U or Ti atom of it. The list leaves out further states, from +62 up.", "It is a half-metal, with its gap in the minority spin. r²SCAN puts the filled 5f levels of uranium too high and the empty ones too low, which can close a gap, and then makes its magnetic order and spin polarisation unreliable."]}}